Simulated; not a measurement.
{"formula": "BaFe4P12", "space_group": "Im-3", "property": "a calculation that gave no result", "of": {"calculation": "small strains"}, "method": {"name": "small strains, for the crystal as relaxed in r²SCAN", "program": "The DFT code for the ground state"}, "notes": ["The remaining notes are on the crystal's structure and ground state.", "r²SCAN puts the magnetic metals Cr, Fe and Co too low in energy beside many of their compounds, so one that has been made can seem unstable, most of all where that element is among its competing phases.", "r²SCAN can give a metal moments that are too large, or that the real one lacks, and can choose the wrong order."], "caution": "The crystal's structure or ground state is in some doubt; see the notes after the results.", "structure": {"cell": {"a": 7.883}, "sites": [["Ba", "2a", 0, 0, 0], ["Fe", "8c", 0.25, 0.25, 0.25], ["P", "24g", 0, 0.1502, 0.356]], "relaxed_in": "r²SCAN", "starting_structure": "a guess, made by putting other elements into another crystal's structure, and relaxing or resizing it with learned potentials"}, "ground_state": {"method": "r²SCAN", "program": "dft", "energy_above_hull_meV_per_atom": 83, "magnetic_order": "ferromagnetic"}, "notes_on_the_results": {"notes": ["A strained cell's electrons did not reach self-consistency.", "The remaining notes are on the crystal's structure and ground state.", "In its magnetic order, a distortion strains the crystal by up to 0.3% and shifts atoms by up to 0.02 Å, which is averaged out in the structure that is given."]}, "run_times": {"this_calculation": ["r²SCAN relaxation in a fixed cell for the elastic constants, 8 runs (17 atoms, 9×9×9 k-mesh, spin-polarised): from 54 s (5 steps) to 10 min (7 steps) on 16 vCPUs, summing to 32 min.", "r²SCAN relaxation in a fixed cell for the elastic constants, with its SCF unconverged, 7 runs (17 atoms, 9×9×9 k-mesh, spin-polarised): from 7.5 min to 45 min (5 steps) on 16 vCPUs, summing to 3.5 h.", "r²SCAN relaxation in a fixed cell for the elastic constants, 5 runs (17 atoms, 9×9×9 k-mesh, spin-polarised): from 4.8 min (6 steps) to 1.9 h (12 steps) on 16 vCPUs, summing to 2.5 h.", "r²SCAN single point for the elastic constants (17 atoms, 9×9×9 k-mesh, spin-polarised): 39 s on 16 vCPUs (AMD EPYC).", "Together these used 105 vCPU-hours."]}}